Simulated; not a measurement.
{"formula": "Sr3Zn2In9", "space_group": "Immm", "property": "plasma frequency and Fermi velocity", "method": {"name": "r²SCAN", "program": "The DFT code and BoltzTraP2 26.3.1", "known_error": "In our tests on 28 metals, its plasma frequencies missed the measured ones by 13% in the median and were mostly too high, most of all in the magnets Fe and FeSn, at 1.7 and 2.6 times the measured."}, "notes": ["BoltzTraP2 interpolated the bands from 4780 irreducible k-points. The sums over the Fermi surface are at 300 K, without spin–orbit coupling. The plasma frequency is Drude's, unscreened. All electrons are taken to have one mean free path λ, which isn't calculated. Correlations that make electrons heavier are left out."], "structure": {"cell": {"a": 4.876, "b": 10.948, "c": 13.921}, "sites": [["Sr", "2a", 0, 0, 0], ["Sr", "4i", 0, 0, 0.3089], ["Zn", "4h", 0, 0.1908, 0.5], ["In", "2d", 0.5, 0, 0.5], ["In", "8l", 0, 0.2824, 0.1426], ["In", "8l", 0, 0.3664, 0.3502]], "relaxed_in": "r²SCAN", "starting_structure": "a calculated one from the Alexandria database"}, "values": {"plasma_frequency_eV": 3.99, "rms_fermi_velocity_1e5_m_per_s": 6.68, "resistivity_times_mean_free_path_1e-16_ohm_m2": 22.1, "lowest_plasma_frequency_eV": 3.83, "highest_plasma_frequency_eV": 4.17, "resistivity_times_mean_free_path_along_best_axis_1e-16_ohm_m2": 20.0, "resistivity_times_mean_free_path_along_worst_axis_1e-16_ohm_m2": 23.7}, "ground_state": {"method": "r²SCAN", "program": "dft", "energy_above_hull_meV_per_atom": 53, "magnetic_order": "none"}, "notes_on_the_results": {"notes": ["The plasma frequency is 4.17 eV along a, 3.98 along c and 3.83 along b, with a root mean square of 3.99. On their own k-mesh, these sums have 0.36 states per eV and atom at the Fermi level.", "The resistivity times λ is 20.0 × 10⁻¹⁶ Ω m² along a, 22.9 along b and 23.7 along c, with a harmonic mean of 22.1."]}, "run_times": {"this_property": ["r²SCAN single point with band energies, 13 runs (14 atoms, 135 k-points): from 14 s (bands at 54 k-points) to 1.8 min (bands at 1,642 k-points) on 16 vCPUs (AMD EPYC), summing to 13 min.", "BoltzTraP2, band interpolation and Boltzmann transport, 5 runs (14 atoms, 6 bands): from 4 s (54 irreducible k-points) to 23 s (1,642 irreducible k-points) on 4 vCPUs (AMD EPYC), summing to 49 s.", "BoltzTraP2, band interpolation and Boltzmann transport (14 atoms, 6 bands, 4,780 irreducible k-points): 65 s on 32 vCPUs (AMD EPYC).", "Together these used 4.1 vCPU-hours."]}}